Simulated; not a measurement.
{"formula": "LiGaSi", "space_group": "F-43m", "property": "Seebeck coefficient against doping and temperature", "of": {"carriers": "holes"}, "method": {"name": "Boltzmann equation at a constant relaxation time, on r²SCAN's bands with spin–orbit coupling", "program": "The DFT code and BoltzTraP2 26.3.1", "known_error": "In our tests on 18 doped crystals with gaps under 1 eV in r²SCAN, it missed 76 measured coefficients by 24 μV/K in the median, and nine in ten by under 100."}, "notes": ["BoltzTraP2 interpolated the bands from 348 k-points that symmetry leaves distinct, and misses further points near the edges by about 2 meV.", "The undoped values hang on the gap, and the coefficient above all on the assumption that electrons and holes have the same relaxation time. At 300 K they hold only for a perfect crystal, since a real one's defects can outnumber so few carriers.", "Each mass is that of one parabolic band with as many holes and the same conductivity or Seebeck coefficient. Those are of the holes alone, and count the undoped crystal's own among them.", "While one sign of carrier conducts, the coefficient depends on how the relaxation time changes with energy, and not on its length. The second set of values has scattering in proportion to the density of states, which in doped crystals missed measurements by more, nearly always falling short, and sometimes had the wrong sign.", "The highest power factor is sought among the dopings of 10¹⁷ to 10²¹ per cm³ that give the coefficient the carriers' own sign, and leave the Fermi level within 0.5 eV of the gap.", "Doping only moves the Fermi level in the static crystal's bands, which is crude at 10²¹ per cm³. Phonon drag and polarons are left out, and whether the crystal can be so doped or so heated isn't calculated.", "The remaining notes are on the crystal's structure and ground state.", "A real form can lie above another if it is made at high pressure or temperature. DFT can also misrank two forms, as r²SCAN puts rutile above anatase, and hcp Co above bcc."], "caution": "Some of these results are doubtful; see the notes after them.", "values": {"net_doping_per_cm3": [1e+18, 1e+19, 1e+20, 1e+21], "seebeck_coefficient_microvolt_per_K": {"300 K": [456, 267, 106, 24], "600 K": [155, 309, 173, 48], "900 K": [90, 159, 208, 71]}, "seebeck_coefficient_with_scattering_by_density_of_states_microvolt_per_K": {"300 K": [369, 194, 72, 12], "600 K": [188, 263, 128, 24], "900 K": [132, 173, 163, 38]}, "conductivity_over_relaxation_time_1e18_per_ohm_m_s": {"300 K": [0.14, 1.4, 14, 120], "600 K": [0.73, 1.6, 14, 120], "900 K": [3.4, 3.8, 14, 110]}, "undoped_seebeck_coefficient_microvolt_per_K": {"300 K": 132, "600 K": 100, "900 K": 81}, "undoped_seebeck_coefficient_with_scattering_by_density_of_states_microvolt_per_K": {"300 K": 260, "600 K": 150, "900 K": 127}, "undoped_conductivity_over_relaxation_time_1e18_per_ohm_m_s": {"300 K": 0.013, "600 K": 0.7, "900 K": 3.3}, "undoped_carriers_of_each_sign_per_cm3": {"300 K": 5.5e+16, "600 K": 3e+18, "900 K": 1.5e+19}, "fermi_level_below_the_valence_band_top_eV": {"300 K": [-0.06, 0.0, 0.11, 0.43], "600 K": [-0.12, -0.06, 0.08, 0.42], "900 K": [-0.12, -0.1, 0.04, 0.41]}, "conductivity_mass_in_electron_masses": {"300 K": [0.2, 0.2, 0.2, 0.24], "600 K": [0.2, 0.2, 0.2, 0.24], "900 K": [0.21, 0.21, 0.21, 0.25]}, "seebeck_mass_in_electron_masses": {"300 K": [0.76, 0.78, 0.83, 0.8], "600 K": [0.81, 0.81, 0.81, 0.8], "900 K": [0.81, 0.81, 0.81, 0.81]}, "highest_power_factor_over_relaxation_time_1e10_W_per_m_K2_s": {"300 K": 16, "600 K": 43, "900 K": 72}, "doping_at_that_power_factor_per_cm3": {"300 K": 7e+19, "600 K": 2e+20, "900 K": 3e+20}, "seebeck_coefficient_at_that_power_factor_microvolt_per_K": {"300 K": 126, "600 K": 140, "900 K": 141}, "gap_of_these_bands_eV": 0.29}, "structure": {"cell": {"a": 5.828}, "sites": [["Li", "4a", 0, 0, 0], ["Ga", "4c", 0.25, 0.25, 0.25], ["Si", "4b", 0.5, 0.5, 0.5]], "relaxed_in": "r²SCAN", "starting_structure": "a calculated one from the Materials Project"}, "ground_state": {"method": "r²SCAN", "program": "dft", "energy_above_hull_meV_per_atom": 44, "magnetic_order": "none"}, "notes_on_the_results": {"notes": ["The undoped crystal's own electrons and holes change the coefficient by 10 μV/K or more up to 10¹⁹ per cm³ at 600 K and up to 10²⁰ at 900 K, and the second set's often at heavier doping and lower temperature too. Those values hang on the gap, and on giving electrons and holes the same relaxation time. r²SCAN usually makes a gap too narrow. HSE06 gives these bands a gap of 0.54 eV.", "The bands have a gap of 0.29 eV, against a gap of 0.32 eV without spin–orbit coupling.", "Within 0.3 eV of their top, the valence bands have maxima at Γ (one valley, shared by 2 bands) and at Γ (one valley, 0.08 eV lower).", "The remaining notes are on the crystal's structure and ground state.", "Another structure of this formula, one built by analogy with a form of LiGaGe, in space group P6_3mc, lies 37 meV per atom below the crystal.", "In r²SCAN, a gap as narrow as this crystal's is often half the real one, or less."]}, "run_times": {"this_property": ["r²SCAN+SOC single point with band energies, 4 runs (3 atoms, 7×7×7 k-mesh): from 9 s (bands at 35 k-points) to 13 s (bands at 97 k-points) on 4 vCPUs (Intel Xeon), summing to 46 s.", "BoltzTraP2, band interpolation and Boltzmann transport (3 atoms, 10 bands, 348 irreducible k-points): 23 s on 4 vCPUs (AMD EPYC).", "BoltzTraP2, band interpolation and search for valleys (3 atoms, 10 bands, 348 irreducible k-points): 27 s on 4 vCPUs (AMD EPYC).", "Together these used 6.4 vCPU-minutes."]}}